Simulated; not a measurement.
{"formula": "CuBeGaSe3", "space_group": "Cm", "property": "point defect", "of": {"defect": "N on Se's site", "site": ["Se", "2a", 0.1771, 0, 0.4139]}, "method": {"name": "HSE06 supercell at one k-point, with the atoms held where r²SCAN left them after a search in PBEsol, and corrected for its size", "program": "VASP 6.6.1, with our DFT code for the band gap and the permittivities, and pydefect 0.10.1 for the correction"}, "notes": ["Only the nearest neighbours are listed, so longer bonds may be left out.", "A shallow level's depth isn't the hybrid's own, since the model takes its mass and permittivity from the study in r²SCAN.", "The remaining notes are on the crystal's structure and ground state.", "r²SCAN puts Cu's and Ag's filled d levels too high, so such a compound's gap is typically 0.6 to 1.1 eV too narrow, and can close."], "caution": "Some of these results are doubtful; see the notes after them.", "values": {"host_band_gap_eV": 1.79, "stable_charges": [0, -1], "transition_levels": [{"charges": "0/-1", "above_valence_band_eV": 0.12, "below_conduction_band_eV": 1.67, "kind": "shallow acceptor"}]}, "structure": {"cell": {"a": 12.736, "b": 3.841, "c": 5.482, "beta": 115.42}, "sites": [["Cu", "2a", 0, 0, 0], ["Be", "2a", 0.3395, 0, 0.3417], ["Ga", "2a", 0.6694, 0, 0.6829], ["Se", "2a", 0.1771, 0, 0.4139], ["Se", "2a", 0.4933, 0, 0.7338], ["Se", "2a", 0.8373, 0, 0.1153]], "relaxed_in": "r²SCAN", "starting_structure": "a calculated one, made by putting other elements into a structure from the Materials Project or the Crystallography Open Database and relaxing it with the learned potential PET-OMat"}, "ground_state": {"method": "r²SCAN", "program": "our DFT code", "energy_above_hull_meV_per_atom": 27, "magnetic_order": "none"}, "notes_on_the_results": {"notes": ["Charges from +1 to −1 were calculated, in a supercell of 54 atoms whose images lie 11.5 Å apart. There, at one mean-value k-point, away from Γ, VASP relaxed ten defect structures with PBEsol, and then, with r²SCAN, the best at each charge that the defect held. A relaxation stops, often at its first step in the second functional, once it is predicted to gain under 4 meV more in the first or 8 meV in the second, and that gain is counted. One that runs out of steps may have up to 50 meV left. The size correction (after Kumagai and Oba) uses a static permittivity of 9.7 to 10.3 by axis. Of three sites it is on the one that is lowest at a charge of −1, by 0.11 and 0.33 eV in PBEsol. Its other charges were started only there, and on another site its levels may differ.", "VASP then ran HSE06 on two of the defect's structures and on the perfect cell, with the atoms held. Those are the states that were stable in r²SCAN or might become so, and the hybrid hasn't tested any other charge. The valence-band top is the perfect cell's highest level, moved by r²SCAN's step from its k-point to the true top, and the gap of 1.8 eV is HSE06's by our DFT code.", "As the Fermi level rises through the gap, the defect's charge goes from 0 to −1. (0/−1) is shallow: no deeper state of its hole was found, and a hydrogen-like model with a calculated band mass of 0.88 free-electron masses binds it by roughly 0.12 eV. No positive state was found to be stable in the gap.", "Counting from the valence-band top, the study from r²SCAN's energies, in the same gap, has (0/−1) shallow, about 0.12 eV from the valence-band top by a hydrogen-like model.", "At a charge of −1, it has 1 Be at 1.68 Å, 2 Ga at 1.97 Å and 1 Cu at 2.01 Å, where Se had 1 Be at 2.27 Å, 1 Cu at 2.42 Å and 2 Ga at 2.45 Å.", "In HSE06 some of the charge is in a band at a charge of 0, so that state is left out.", "These further numbers aren't settled. A state at a charge of 0 isn't counted, since some of the charge is in a band. If it is counted, then by HSE06's own states, at 0 and −1, (0/−1) lies 0.08 eV above the valence-band top. The energy of so spread a hole depends on the cell. At its one k-point, the perfect crystal's highest filled level lies 0.23 eV below the valence-band top, and the hole gains up to 0.12 eV by exchange with itself."], "on_the_method": {"known_error": "Only two deep acceptors' levels were checked, which were 0.06 and 0.13 eV deeper than measured."}}, "run_times": {"this_property": ["Our DFT code, r²SCAN single point (6 atoms, 72 k-points): 5 s on 4 vCPUs (AMD EPYC 9R45).", "Our DFT code, HSE06 single point with band energies (6 atoms, 135 k-points, bands at 4 k-points): 91 s on 16 vCPUs (AMD EPYC).", "Our DFT code, r²SCAN single point with band energies (6 atoms, 144 k-points, bands at 4 k-points): 9 s on 4 vCPUs (AMD EPYC).", "Our DFT code, r²SCAN DFPT Γ-point phonons, permittivity and Born charges with their ground state (6 atoms, 192 k-points, 1,296-point k-mesh for the density and further k-points of its own for the field's response): 2.0 min on 16 vCPUs (AMD EPYC).", "pydefect, finite-size charge corrections, 10 runs: 2 to 3 s each on 4 vCPUs (AMD EPYC), summing to 23 s.", "Its runs, timed or not, include those on the perfect crystal, and the semilocal search for the defect's structures."]}}